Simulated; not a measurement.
{"formula": "Zr2Ti3Ir", "space_group": "P6_3/mmc", "property": "electric field gradients and quadrupole couplings", "method": {"name": "r²SCAN", "program": "dft", "known_error": "These runs use's own PAW data, which differ from the ground state's."}, "notes": ["The gradients are for atoms at rest. Vzz is the tensor's principal value of largest size. A coupling is the size of eQVzz/h, for the isotope's tabulated quadrupole moment Q (Stone, IAEA, INDC(NDS)-0833, 2021).", "Spin–orbit coupling is left out, which can move the gradients at and beside Ir. In our tests it moved some heavy elements' by next to nothing, and Bi's in Bi₂Se₃ by over half."], "caution": "Some of these results are doubtful; see the notes after them.", "structure": {"cell": {"a": 5.603, "c": 8.095}, "sites": [["Zr", "4f", "1/3", "2/3", 0.0649], ["Ti", "6h", 0.8314, 0.6628, 0.25], ["Ir", "2a", 0, 0, 0]], "relaxed_in": "r²SCAN", "starting_structure": "a guess, made by putting other elements into another crystal's structure, and relaxing or resizing it with learned potentials"}, "values": {"sites": {"Zr": {"Vzz_1e21_V_per_m2": 6.46, "asymmetry": 0.0, "isotope": "91Zr", "quadrupole_coupling_size_MHz": 27.5, "highest_NQR_line_MHz": 8.24}, "Ti": {"Vzz_1e21_V_per_m2": -1.49, "asymmetry": 0.26, "isotope": "49Ti", "quadrupole_coupling_size_MHz": 8.93, "highest_NQR_line_MHz": 1.9}, "Ir": {"Vzz_1e21_V_per_m2": 26.6, "asymmetry": 0.0, "Vzz_axis": "along c", "isotope": "191Ir", "quadrupole_coupling_size_MHz": 525, "highest_NQR_line_MHz": 262}}}, "ground_state": {"method": "r²SCAN", "program": "dft", "energy_above_hull_meV_per_atom": 13, "magnetic_order": "none"}, "notes_on_the_results": {"notes": ["By Löwdin's projections in the DFT code, Ir's d orbitals hold 7.99 electrons, and dxy + dx²−y² − (dxz + dyz)/2 − dz² is −0.05, with z along the axis of Vzz. These counts move charge from anions to cations, so they compare only between sites with like neighbours, and to about 0.03 electron. A positive imbalance makes Vzz more positive, but uneven p orbitals, which aren't counted, often outweigh it.", "The gradient at Ir is less sure than the known error says.", "At Zr and Ti, a coarser mesh of k-points may change the gradient by up to a quarter, or by 0.04 × 10²¹ V/m² where it is small.", "The remaining notes are on the crystal's structure and ground state.", "The crystal lies 13 meV per atom above another structure of this formula, one built by analogy with a form of Zr₂V₃Ir, in space group R-3m."]}, "run_times": {"this_property": ["r²SCAN single point with electric field gradients (12 atoms, 1,152 k-points): 81 s on 4 vCPUs (Intel Xeon).", "r²SCAN single point with electric field gradients on a coarser k-mesh as a check (12 atoms, 486 k-points): 29 s on 4 vCPUs (Intel Xeon).", "r²SCAN single point (12 atoms, 486 k-points): 40 s on 4 vCPUs (Intel Xeon).", "Together these used 10 vCPU-minutes."]}}